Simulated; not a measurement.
{"formula": "Bi2PdZrO6", "space_group": "C2", "property": "point defect", "of": {"defect": "O vacancy", "site": ["O", "4c", 0.0894, 0.1953, 0.3003]}, "method": {"name": "DD-RSH-CAM supercell at one k-point, with the atoms held where r²SCAN left them after a search in PBEsol, and corrected for its size", "program": "VASP 6.6.1, with our DFT code for the band gap and the permittivities, and pydefect 0.10.1 for the correction", "known_error": "Seven anion vacancies' levels were 0.2 eV from measured ones on average."}, "notes": ["Charges from +2 to 0 were calculated, in a supercell of 60 atoms whose images lie 10.0 Å apart. There, at one mean-value k-point, away from Γ, VASP relaxed nine defect structures with PBEsol, and then, with r²SCAN, the best at each charge that the defect held. A relaxation stops, often at its first step in the second functional, once it is predicted to gain under 4 meV more in the first or 8 meV in the second, and that gain is counted. One that runs out of steps may have up to 50 meV left. The size correction (after Kumagai and Oba) uses a static permittivity of 28 to 106 by axis. Of three sites it is on the one that is lowest at a charge of +2, by 0.06 and 1.36 eV in PBEsol. Its other charges were started only there, and on another site its levels may differ.", "The remaining notes are on the crystal's structure and ground state.", "In our tests on compounds of Rh, Ir, Pd, Pt or Au with oxygen or a halogen, the gap in r²SCAN was typically 30 to 50% narrower than HSE06's, which may itself be too wide."], "caution": "Some of these results are doubtful; see the notes after them.", "values": {"host_band_gap_eV": 3.34, "stable_charges": [2, 1, 0], "further_charges_may_be_stable": true, "transition_levels": [{"charges": "+2/+1", "above_valence_band_eV": 1.83, "below_conduction_band_eV": 1.5}, {"charges": "+1/0", "above_valence_band_eV": 2.27, "below_conduction_band_eV": 1.07}]}, "structure": {"cell": {"a": 10.788, "b": 5.558, "c": 5.013, "beta": 109.64}, "sites": [["Bi", "4c", 0.2418, 0, 0.7317], ["Pd", "2a", 0, 0.9525, 0], ["Zr", "2b", 0, 0.4407, 0.5], ["O", "4c", 0.0864, 0.6979, 0.3004], ["O", "4c", 0.0894, 0.1953, 0.3003], ["O", "4c", 0.181, 0.3901, 0.813]], "relaxed_in": "r²SCAN", "starting_structure": "a calculated one from the Alexandria database"}, "ground_state": {"method": "r²SCAN", "program": "our DFT code", "energy_above_hull_meV_per_atom": 109, "magnetic_order": "none"}, "notes_on_the_results": {"notes": ["VASP then ran DD-RSH-CAM on three of the defect's structures and on the perfect cell, with the atoms held. Those are the states that were stable in r²SCAN or might become so, and the hybrid hasn't tested any other charge. The valence-band top is the perfect cell's highest level, moved by r²SCAN's step from its k-point to the true top, and the gap of 3.3 eV is DD-RSH-CAM's by our DFT code. These values leave out spin–orbit coupling, which narrows the ground state's gap by 0.09 eV. DD-RSH-CAM's share of exact exchange falls from 100% at short range to 14% at long range, which is the inverse of the crystal's electronic permittivity, and is half way between at 0.3 Å. Where a band edge is made of d levels whose shell isn't full, DD-RSH-CAM's gap can be far too wide: by 1 to 3 eV in the monoxides from MnO to NiO (Liu et al., 2020, J. Phys.: Condens. Matter 32, 015502). In our tests it is 0.7 eV too wide in TiO₂, whose shell is empty, and in LiCoO₂, whose cobalt has no moment, it is 6.5 eV where HSE06 gives 4.2.", "As the Fermi level rises through the gap, the defect's charge goes from +2 to +1, then 0. (+2/+1) lies 1.83 eV above the valence-band top and 1.50 eV below the conduction-band bottom. (+1/0) lies 2.27 eV above the valence-band top and 1.07 eV below the conduction-band bottom. No negative state was found to be stable in the gap.", "Counting from the valence-band top, the study from r²SCAN's energies, in HSE06's gap of 2.6 eV, has (+2/0) at 1.48 eV. That puts (+2/0) 1.14 eV below HSE06's conduction-band bottom.", "At a charge of +2, one O atom nearby moves 2.5 Å, into the empty site (so that the vacancy is then on that atom's site), and then has 1 Zr at 1.96 Å and 1 Pd at 1.97 Å. At a charge of +1, with one unpaired electron and 82% of the atoms' spin on one Pd, its nearest Pd (at first 2.01 Å away) moves about 0.05 Å outwards, and its nearest Zr (at first 2.11 Å away) moves about 0.25 Å outwards. At a charge of 0, its nearest Pd (at first 2.01 Å away) moves about 0.35 Å inwards, and its nearest Zr (at first 2.11 Å away) moves about 0.2 Å outwards.", "No run was made at a negative charge, since the search stops where PBEsol shows no level of the defect's own for more electrons, so such a state isn't ruled out.", "At a charge of +2 the vacancy has moved from the site that is named to a neighbouring one, which may be of another kind. Only the nearest neighbours are listed, so longer bonds may be left out."]}, "run_times": {"this_property": ["Our DFT code, r²SCAN DFPT permittivity and Born charges with their ground state (10 atoms, 120 k-points, further k-points of its own for the field's response): 44 s on 16 vCPUs (Intel Xeon).", "Our DFT code, RPA@r²SCAN dielectric matrix at one q-point with its ground state (10 atoms, 6 k-points, 1,271 empty bands, 150 eV screening cutoff): 21 s on 16 vCPUs (Intel Xeon).", "Our DFT code, DD-RSH-CAM single point (10 atoms, 135 k-points): 1.9 min on 16 vCPUs (Intel Xeon).", "Our DFT code, DD-RSH-CAM's screened stand-in single point with band energies (10 atoms, 135 k-points, bands at 6 k-points): 2.5 min on 16 vCPUs (Intel Xeon).", "Our DFT code, r²SCAN single point (10 atoms, 72 k-points): 8 s on 4 vCPUs (Intel Xeon).", "Our DFT code, HSE06 single point with band energies (10 atoms, 135 k-points, bands at 6 k-points): 1.9 min on 16 vCPUs (AMD EPYC).", "Our DFT code, r²SCAN single point with band energies (10 atoms, 135 k-points, bands at 4 k-points): 17 s on 4 vCPUs (Intel Xeon).", "Our DFT code, r²SCAN DFPT Γ-point phonons, permittivity and Born charges with their ground state (10 atoms, 120 k-points, further k-points of its own for the field's response): 79 s on 16 vCPUs (AMD EPYC).", "Our DFT code, r²SCAN DFPT Γ-point phonons with their ground state (10 atoms, 480 k-points): 2.1 min on 16 vCPUs (Intel Xeon).", "pydefect, finite-size charge corrections, 10 runs: 2 to 4 s each on 4 vCPUs (AMD EPYC), summing to 28 s.", "Its runs, timed or not, include those on the perfect crystal, and the semilocal search for the defect's structures."]}}